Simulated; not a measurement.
{"formula": "Pb2SiSe4", "space_group": "P2_1/c", "property": "refractive index and optical absorption", "method": {"name": "r²SCAN+rVV10 by independent particles, moved to HSE06's gap, without excitons, local fields, phonons or spin–orbit coupling", "program": "dft", "known_error": "In our tests on 54 crystals with direct gaps over 1.2 eV, it missed the refractive index measured below the gap by 3% on average, while Abbe numbers were about a quarter too high, and absorption near the edge was often only half the measured."}, "notes": ["If p, d or f levels of Pb form a band edge, spin–orbit coupling mixes them, which can brighten a weak or forbidden transition, though not one that parity forbids, and can shrink the spread between polarisations.", "The onsets share the error of HSE06's gap. In our tests on 56 compounds of Tl, Pb or Bi, HSE06 without spin–orbit coupling missed the measured gap by 0.5 eV on average, and was usually too wide.", "The remaining notes are on the crystal's structure and ground state.", "Without spin–orbit coupling, the gap in r²SCAN+rVV10 of a compound of Pb, Bi or Po can be far wider than the real one, as it is in PbTe and Bi₂Te₃.", "With spin–orbit coupling a gap in r²SCAN+rVV10 is usually too narrow, so it needn't be nearer the real one than the gap without."], "caution": "Some of these results are doubtful; see the notes after them.", "structure": {"cell": {"a": 8.557, "b": 7.135, "c": 13.696, "beta": 108.06}, "sites": [["Pb", "4e", 0.0552, 0.1541, 0.3718], ["Pb", "4e", 0.4422, 0.6469, 0.1347], ["Si", "4e", 0.2023, 0.2422, 0.1438], ["Se", "4e", 0.0701, 0.7386, 0.9457], ["Se", "4e", 0.2543, 0.527, 0.7364], ["Se", "4e", 0.2704, 0.0246, 0.7635], ["Se", "4e", 0.3686, 0.2331, 0.5422]], "relaxed_in": "r²SCAN+rVV10", "starting_structure": "a measured one from the Crystallography Open Database"}, "values": {"refractive_index_at_long_wavelengths": 2.92, "electronic_permittivity": 8.52, "refractive_index_at_589_nm": 3.3, "refractive_index_at_589_nm_by_polarisation": {"at 8° from c": 3.24, "along b": 3.29, "nearly perpendicular to the bc plane": 3.36}, "birefringence_at_long_wavelengths": 0.092, "birefringence_at_589_nm": 0.124, "abbe_number": null, "onset_of_direct_absorption_at_1_per_μm_eV": 2.5, "onset_above_band_gap_eV": 0.3, "onset_of_direct_absorption_at_10_per_μm_eV": 2.88, "direct_absorption_at_589_nm_per_μm": 0, "efficiency_of_an_ideal_solar_cell_0.5_μm_thick_by_direct_absorption_percent": 11.8}, "ground_state": {"method": "r²SCAN+rVV10", "program": "dft", "energy_above_hull_meV_per_atom": 0, "magnetic_order": "none"}, "notes_on_the_results": {"notes": ["Every transition is moved up by 0.30 eV, which makes the least direct gap 2.21 eV, as in HSE06. That is also its band gap, to within 0.02 eV.", "The transition across r²SCAN+rVV10's least direct gap, at Γ, is weak: its Kane energy 2|p|²/m is 0.09 eV, as a mean over polarisations. The first transition at that point whose mean Kane energy is 1 eV or more lies 0.45 eV higher.", "Some polarisation reaches 1 per μm at 2.43 eV, and at 2.57 eV all of them do, a spread of 0.14 eV. The first polarisation lies along b and the last at 44° from a, 90° apart.", "Up to 9 eV, the mean ε₂, smoothed by 0.1 eV, has a peak of 17 at 3.9 eV.", "The mean index rises by 0.4591 from 656 to 486 nm, for an Abbe number of 5.0, which doesn't count, since the crystal absorbs at or near those wavelengths.", "Sunlight (AM1.5G) offers 10.7 mA/cm² above the band gap of 2.20 eV, of which a film 500 nm thick on a mirror, with no reflection at its front, absorbs 6.8. With only the radiative loss of a perfect absorber with that gap, a film's efficiency would be 11.8%.", "Spin–orbit coupling, which is left out, narrows the least direct gap by 0.27 eV, and may move the onsets by as much. The absorption at 589 nm could then be much stronger.", "The remaining notes are on the crystal's structure and ground state.", "The ground state's band edges weren't searched for again with spin–orbit coupling, so its gap with that may be too wide."]}, "run_times": {"this_property": ["HSE06 single point with band energies (28 atoms, 12 k-points, bands at 7 k-points): 74 s on 32 vCPUs (AMD EPYC).", "r²SCAN+rVV10 single point with independent-particle optics (28 atoms, 24 k-points, 333 bands, k·p interpolation between the k-points): 64 s on 16 vCPUs (AMD EPYC).", "r²SCAN+rVV10 single point with independent-particle optics (28 atoms, 24 k-points, 1 k-point for the optics, 51 empty bands): 35 s on 16 vCPUs (AMD EPYC).", "Together these used 66 vCPU-minutes."]}}